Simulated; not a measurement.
{"formula": "Li2BaBe4O6", "space_group": "P4/ncc", "property": "electric field gradients and quadrupole couplings", "method": {"name": "r²SCAN", "program": "dft", "known_error": "In our tests on 74 crystals, 83 quadrupole couplings of various elements lay typically 10% from the measured ones, and within 25% four times in five, though small ones can be far off."}, "notes": ["The gradients are for atoms at rest. Vzz is the tensor's principal value of largest size. A coupling is the size of eQVzz/h, for the isotope's tabulated quadrupole moment Q (Stone, IAEA, INDC(NDS)-0833, 2021). A site's number counts its element's sites in the structure's order.", "The remaining notes are on the crystal's structure and ground state.", "The gap in r²SCAN is typically 20 to 30% too narrow, by our tests."], "values": {"sites": {"Li": {"Vzz_1e21_V_per_m2": -0.197, "asymmetry": 0.41, "Vzz_axis": "at 60° to its shortest bond (to O)", "isotope": "7Li", "quadrupole_coupling_size_MHz": 0.19, "highest_NQR_line_MHz": 0.098}, "Ba": {"Vzz_1e21_V_per_m2": -2.31, "asymmetry": 0.0, "isotope": "137Ba", "quadrupole_coupling_size_MHz": 13.2, "highest_NQR_line_MHz": 6.58}, "Be": {"Vzz_1e21_V_per_m2": 0.22, "asymmetry": 0.11, "isotope": "9Be", "quadrupole_coupling_size_MHz": 0.277, "highest_NQR_line_MHz": 0.139}, "O1": {"Vzz_1e21_V_per_m2": 2.35, "asymmetry": 0.15, "isotope": "17O", "quadrupole_coupling_size_MHz": 1.46, "highest_NQR_line_MHz": 0.435}, "O2": {"Vzz_1e21_V_per_m2": -2.62, "asymmetry": 0.73, "isotope": "17O", "quadrupole_coupling_size_MHz": 1.62, "highest_NQR_line_MHz": 0.449}}}, "structure": {"origin_choice": 2, "cell": {"a": 7.265, "c": 8.869}, "sites": [["Li", "8f", 0.1351, 0.8649, 0.25], ["Ba", "4c", 0.25, 0.25, 0.1739], ["Be", "16g", 0.0336, 0.6205, 0.0773], ["O", "8f", 0.5972, 0.4028, 0.25], ["O", "16g", 0.0057, 0.6595, 0.546]], "relaxed_in": "r²SCAN", "starting_structure": "a calculated one from the Open Quantum Materials Database"}, "ground_state": {"method": "r²SCAN", "program": "dft", "energy_above_hull_meV_per_atom": 0, "magnetic_order": "none"}, "run_times": {"this_property": ["r²SCAN single point with electric field gradients (52 atoms, 5×5×5 k-mesh): 11 s on 16 vCPUs (Intel Xeon)."]}}